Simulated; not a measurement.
{"formula": "C12H15BrN2O2", "space_group": "P2_1/m", "property": "relaxed structure and formation energy", "method": {"name": "r²SCAN+rVV10", "program": "dft", "known_error": "On molecular and organic crystals with hydrogen in our tests, none with a Hubbard U, it put 14 formation energies 0.1 eV per atom below their measured enthalpies, and made volumes 5% too small, on average. Its competing phases and elements may have used any of our builds. Put on one zero, their energies agreed within 0.13 meV per atom in nine of ten, but about one magnetic run in fifty ended in another state."}, "notes": ["A learned potential took the relaxation's first steps, and DFT finished it. No distortion of lower symmetry was looked for, except any that an order of spins or orbitals brings, so the crystal may be unstable against one.", "The hull is built from a list of measured and predicted phases of these elements, in the same method. Most of those were relaxed by a learned potential and then loosely by DFT, which in a few left the potential's cell as it was.", "The formation energy leaves out zero-point energy, which matters with so much hydrogen.", "The cohesive energy is relative to free atoms, and not to free molecules.", "An organic compound can lie far above the hull and still keep, since its bonds change only over high barriers.", "The groups are judged by their atoms' distances, and leave out bonds to metals.", "A label such as C1 counts that element's sites, in the structure's order.", "The formation energy is relative to graphite, H₂ molecules, O₂ molecules, N₂ molecules and solid Br₂.", "Our list of phases has no other structure of this formula, so none was compared.", "In a crystal of molecules, the gap in r²SCAN+rVV10 was typically 35 to 45% narrower than by G₀W₀ in our tests."], "values": {"formation_energy_eV_per_atom": -0.071, "energy_above_hull_meV_per_atom": 329, "cohesive_energy_eV_per_atom": 4.58, "band_gap_eV": 3.28, "gap_is_direct": true, "least_direct_gap_eV": 3.28, "density_g_per_cm3": 1.8, "volume_Å3_per_atom": 8.64, "magnetic_order": "none", "covalent_groups_of_non_metals_per_formula_unit": {"C12H15BrN2O2": 1}, "dimensions_of_bonding": 0, "is_polar": false, "nearest_neighbours_Å": {"C–H": 1.09, "O–N": 1.22, "C–N": 1.31, "C–C": 1.42, "C–Br": 1.87}, "neighbours": {"C1": "1 N at 1.31 Å, 1 C at 1.42 Å (N–C–C 114°) and 1 Br at 1.87 Å", "C2, C6, C7 and C8": "2 H at 1.09 to 1.10 Å (107 to 108° apart) and 2 C at 1.53 to 1.55 Å (C–C–C 109 to 110°)", "C3 and C9": "1 H at 1.09 to 1.10 Å and 3 C at 1.53 Å", "C4": "1 N at 1.34 Å and 2 C at 1.42 and 1.51 Å", "C5": "4 C (1 at 1.51, 1 at 1.54 and 2 at 1.55 Å)", "H1, H2, H3, H4, H5, H6, H7, H8 and H9": "1 C at 1.09 to 1.10 Å", "O1": "2 N at 1.36 and 1.46 Å (108° apart)", "O2": "1 N at 1.22 Å", "N1": "1 C at 1.31 Å and 1 O at 1.36 Å (C–N–O 107°)", "N2": "2 O at 1.22 and 1.46 Å and 1 C at 1.34 Å", "Br": "1 C at 1.87 Å"}, "lowest_mixture_of_other_formulas": [{"formula": "C", "share_of_atoms": 0.344}, {"formula": "NH3·H2O", "space_group": "Pbca", "share_of_atoms": 0.219, "formation_energy_eV_per_atom": -0.675}, {"formula": "NH4Br", "space_group": "P-43m", "share_of_atoms": 0.188, "formation_energy_eV_per_atom": -0.6, "structure_is_from": "the Materials Project"}, {"formula": "CH4", "space_group": "I-43m", "share_of_atoms": 0.156, "formation_energy_eV_per_atom": -0.258, "structure_is_from": "the Materials Project"}, {"formula": "H2O", "space_group": "R-3", "share_of_atoms": 0.094, "formation_energy_eV_per_atom": -1.067, "structure_is_from": "the Materials Project"}], "energy_above_that_mixture_meV_per_atom": 329}, "structure": {"cell": {"a": 9.099, "b": 6.612, "c": 9.294, "beta": 98.6}, "sites": [["C", "2e", 0.0125, 0.25, 0.4943], ["C", "2e", 0.0901, 0.25, 0.1769], ["C", "2e", 0.1564, 0.25, 0.0345], ["C", "2e", 0.1556, 0.25, 0.4507], ["C", "2e", 0.2154, 0.25, 0.308], ["C", "2e", 0.4731, 0.25, 0.1522], ["C", "4f", 0.2522, 0.0608, 0.0272], ["C", "4f", 0.3112, 0.0584, 0.299], ["C", "4f", 0.3775, 0.0604, 0.157], ["H", "2e", 0.0648, 0.25, 0.9434], ["H", "2e", 0.5267, 0.25, 0.0544], ["H", "2e", 0.5612, 0.25, 0.2465], ["H", "4f", 0.0199, 0.1162, 0.1808], ["H", "4f", 0.184, 0.5756, 0.0295], ["H", "4f", 0.2411, 0.5752, 0.3033], ["H", "4f", 0.2981, 0.0589, 0.9248], ["H", "4f", 0.4004, 0.0515, 0.3918], ["H", "4f", 0.4467, 0.5746, 0.1546], ["O", "2e", 0.1617, 0.25, 0.6947], ["O", "2e", 0.3841, 0.25, 0.6093], ["N", "2e", 0.0163, 0.25, 0.6354], ["N", "2e", 0.2497, 0.25, 0.5757], ["Br", "2e", 0.825, 0.25, 0.3809]], "relaxed_in": "r²SCAN+rVV10", "before_relaxation": {"source": "a measured one from the Crystallography Open Database", "space_group": "P2_1/m", "cell": {"a": 9.221, "b": 6.667, "c": 9.383, "beta": 99.21}, "sites": [["C", "2e", 0.0166, 0.25, 0.4937], ["C", "2e", 0.0921, 0.25, 0.1784], ["C", "2e", 0.1571, 0.25, 0.0373], ["C", "2e", 0.1578, 0.25, 0.4505], ["C", "2e", 0.2166, 0.25, 0.3091], ["C", "2e", 0.4701, 0.25, 0.1558], ["C", "4f", 0.2516, 0.0626, 0.0309], ["C", "4f", 0.311, 0.0601, 0.3012], ["C", "4f", 0.3757, 0.0621, 0.1602], ["H", "2e", 0.076, 0.25, 0.961], ["H", "2e", 0.51, 0.25, 0.069], ["H", "2e", 0.547, 0.25, 0.237], ["H", "4f", 0.035, 0.136, 0.182], ["H", "4f", 0.194, 0.556, 0.034], ["H", "4f", 0.25, 0.555, 0.303], ["H", "4f", 0.292, 0.062, 0.941], ["H", "4f", 0.391, 0.055, 0.385], ["H", "4f", 0.431, 0.551, 0.157], ["O", "2e", 0.1658, 0.25, 0.6929], ["O", "2e", 0.3844, 0.25, 0.6106], ["N", "2e", 0.0196, 0.25, 0.6329], ["N", "2e", 0.2506, 0.25, 0.5754], ["Br", "2e", 0.8306, 0.25, 0.3802]]}}, "measured": ["Measured at 90 K: a = 9.221 Å, b = 6.667 Å, c = 9.383 Å and β = 99.21° (Matsubara et al., The Journal of organic chemistry, 2020; COD 4038245). The relaxed volume is 2.9% smaller. In the measured cell, the relaxed fractional coordinates put every atom but H within 0.06 Å of its measured place, and every H within 0.23 Å. A measured place of H is often rough, above all where it was found with X-rays, which hardly see H and put it too near the atom that it is bonded to."], "notes_on_the_results": {"notes": ["The strongest bonds, judged by their lengths, form separate C₁₂H₁₅O₂N₂Br groups, and the shortest contact between those is H–H at 2.31 Å. Between atoms other than H it is C–O at 3.17 Å.", "No moments survive from a start with parallel spins.", "The band gap is direct, at the zone-boundary point k = (0.5, 0, −0.5). The conduction bands are as low at the zone-boundary point k = (0.5, 0, 0), to within 0.01 eV. Here k is in the reciprocal axes of the conventional cell."]}, "run_times": {"relaxation_and_ground_state": ["The learned potential PET-MAD, first guess at the structure, which DFT may not use (64 atoms): 49 s on 4 vCPUs (AMD EPYC).", "r²SCAN+rVV10 single point (64 atoms, 18 k-points, spin-polarised): 12 s on 16 vCPUs (AMD EPYC).", "r²SCAN+rVV10 relaxation, 2 runs (64 atoms): 19 s (72 k-points, 2 steps) and 31 s (18 k-points, 14 steps) on 16 vCPUs.", "r²SCAN+rVV10 single point with band energies, 2 runs (64 atoms, 16 k-points): 13 s (bands at 36 k-points) and 30 s (bands at 73 k-points) on 16 vCPUs.", "Together these used 31 vCPU-minutes."]}}